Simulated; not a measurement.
{"formula": "EuYbSn", "space_group": "P6_3/mmc", "property": "Mössbauer parameters", "of": {"nucleus": "119Sn"}, "method": {"name": "r²SCAN", "program": "dft", "known_error": "In our tests its isomer shifts missed 27 measured ones by 0.12 mm/s on average, and its splittings were typically a quarter off, and too large for tin(II)."}, "notes": ["The parameters are for atoms at rest. Velocities are for the γ ray of 23.87 keV. The splitting has the sign of eQVzz, for the excited level's tabulated quadrupole moment Q of −132 mb (Stone, IAEA, INDC(NDS)-0833, 2021).", "The hyperfine field rests on the calculated magnetic order, leaves out its orbital and dipolar parts, and isn't given as a value. At Sb in Pd₂MnSb it was 15% too large (Phys. Rev. C 13, OSTI 7362589).", "The isomer shift is against CaSnO₃ or SnO₂, from the density at the nucleus by a straight line that is fitted to the measured shifts of 27 sites. How well it ranks similar crystals hasn't been tested.", "Spin–orbit coupling is left out, which can move the gradients at and beside Eu, Yb and Sn. In our tests it moved some heavy elements' by next to nothing, and Bi's in Bi₂Se₃ by over half.", "The gradients are those of the magnetic state, whose order, uneven filling of the orbitals or slight distortion can give a site a gradient or an asymmetry that the structure's symmetry forbids.", "The remaining notes are on the crystal's structure and ground state.", "r²SCAN puts Eu's filled 4f levels too high, which narrows the gap of a compound of divalent Eu or closes it, and its volume can be 5% too small. r²SCAN binds trivalent Yb too weakly, by about 0.6 eV for each Yb atom beyond its usual error, and divalent YbCl₂ by 0.4, in our tests against measurement. It also puts Yb's filled 4f levels too high, which narrows the gap of a compound of divalent Yb or closes it.", "r²SCAN can choose the wrong magnetic order in a metal."], "caution": "The crystal's structure or ground state is in some doubt; see the notes after the results.", "values": {"sites": {"Sn": {"isomer_shift_mm_per_s": 1.76, "quadrupole_splitting_mm_per_s": -0.43, "Vzz_1e21_V_per_m2": 5.24, "asymmetry": 0, "Vzz_axis": "along c", "contact_hyperfine_field_T": null}}}, "structure": {"cell": {"a": 5.427, "c": 7.092}, "sites": [["Eu", "2a", 0, 0, 0], ["Yb", "2c", "1/3", "2/3", 0.25], ["Sn", "2d", "1/3", "2/3", 0.75]], "relaxed_in": "r²SCAN", "starting_structure": "a calculated one from the Alexandria database"}, "ground_state": {"method": "r²SCAN", "program": "dft", "energy_above_hull_meV_per_atom": 0, "magnetic_order": "ferromagnetic"}, "notes_on_the_results": {"notes": ["At Sn the calculation gives a contact hyperfine field of −18.8 T, counted as positive along the crystal's net spin moment.", "By Löwdin's projections, Sn's valence shell holds 1.20 s and 3.10 p electrons, of which the p orbital along the axis of Vzz holds 1.00 electrons, and the two across it 1.05 each on average. These counts move charge from anions to cations, so they compare only between sites with like neighbours, and to about 0.03 electron. In our tests an imbalance of under 0.2 electron followed the gradient poorly. In a few test crystals an s electron was worth about +3.6 mm/s of shift, and a p electron −0.4.", "The remaining notes are on the crystal's structure and ground state.", "Spin–orbit coupling takes the ground state's density of states at the Fermi level from 0.98 to 2.96 per eV per atom. So large a change may come from a sharp peak, and is then unreliable."]}, "run_times": {"this_property": ["r²SCAN single point with electric field gradients, 2 runs (6 atoms, spin-polarised): 47 s (1,296 k-points) and 2.2 min (2,700 k-points) on 16 vCPUs (Intel Xeon).", "r²SCAN single point (6 atoms, 700 k-points, spin-polarised): 3.2 min on 4 vCPUs (Intel Xeon).", "Together these used 61 vCPU-minutes."]}}